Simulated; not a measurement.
{"formula": "C19H12F4I2O2S", "space_group": "P-1", "property": "electric field gradients and quadrupole couplings", "method": {"name": "r²SCAN+rVV10", "program": "dft", "known_error": "In our tests on 74 crystals, 83 quadrupole couplings of various elements lay typically 10% from the measured ones, and within 25% four times in five, though small ones can be far off."}, "notes": ["The gradients are for atoms at rest. Vzz is the tensor's principal value of largest size. A coupling is the size of eQVzz/h, for the isotope's tabulated quadrupole moment Q (Stone, IAEA, INDC(NDS)-0833, 2021). A site's number counts its element's sites in the structure's order.", "Spin–orbit coupling is left out, which can move the gradients at and beside I. In our tests it moved some heavy elements' by next to nothing, and Bi's in Bi₂Se₃ by over half.", "Our tests had no ²H. Where water or a CH₃, NH₃ or NH₄ group turns, a measured coupling is an average, and can be far smaller.", "The remaining notes are on the crystal's structure and ground state.", "In a crystal of molecules, the gap in r²SCAN+rVV10 was typically 35 to 45% narrower than by G₀W₀ in our tests."], "caution": "Some of these results are doubtful; see the notes after them.", "values": {"sites": {"C1": {"Vzz_1e21_V_per_m2": 3.98, "asymmetry": 0.54}, "C2": {"Vzz_1e21_V_per_m2": -1.64, "asymmetry": 0.89}, "C3": {"Vzz_1e21_V_per_m2": 3.79, "asymmetry": 0.58}, "C4": {"Vzz_1e21_V_per_m2": 2.43, "asymmetry": 0.11}, "C5": {"Vzz_1e21_V_per_m2": 3.71, "asymmetry": 0.07}, "C6": {"Vzz_1e21_V_per_m2": 3.16, "asymmetry": 0.13}, "C7": {"Vzz_1e21_V_per_m2": 2.97, "asymmetry": 0.23}, "C8": {"Vzz_1e21_V_per_m2": 3.04, "asymmetry": 0.11}, "C9": {"Vzz_1e21_V_per_m2": 2.04, "asymmetry": 0.33}, "C10": {"Vzz_1e21_V_per_m2": -1.79, "asymmetry": 0.54}, "C11": {"Vzz_1e21_V_per_m2": -3.21, "asymmetry": 0.14}, "C12": {"Vzz_1e21_V_per_m2": 3.08, "asymmetry": 0.1}, "C13": {"Vzz_1e21_V_per_m2": 4.8, "asymmetry": 0.09}, "C14": {"Vzz_1e21_V_per_m2": 3.11, "asymmetry": 0.14}, "C15": {"Vzz_1e21_V_per_m2": 4.03, "asymmetry": 0.54}, "C16": {"Vzz_1e21_V_per_m2": -1.48, "asymmetry": 0.4}, "C17": {"Vzz_1e21_V_per_m2": 2.99, "asymmetry": 0.14}, "C18": {"Vzz_1e21_V_per_m2": 4.08, "asymmetry": 0.53}, "C19": {"Vzz_1e21_V_per_m2": -2.29, "asymmetry": 0.12}, "H1": {"Vzz_1e21_V_per_m2": 2.9, "asymmetry": 0.05, "isotope": "2H", "quadrupole_coupling_size_MHz": 0.2, "highest_NQR_line_MHz": 0.153}, "H2": {"Vzz_1e21_V_per_m2": 2.91, "asymmetry": 0.07, "isotope": "2H", "quadrupole_coupling_size_MHz": 0.201, "highest_NQR_line_MHz": 0.154}, "H3": {"Vzz_1e21_V_per_m2": 2.87, "asymmetry": 0.05, "isotope": "2H", "quadrupole_coupling_size_MHz": 0.198, "highest_NQR_line_MHz": 0.151}, "H4": {"Vzz_1e21_V_per_m2": 2.89, "asymmetry": 0.04, "isotope": "2H", "quadrupole_coupling_size_MHz": 0.2, "highest_NQR_line_MHz": 0.152}, "H5": {"Vzz_1e21_V_per_m2": 2.82, "asymmetry": 0.05, "isotope": "2H", "quadrupole_coupling_size_MHz": 0.195, "highest_NQR_line_MHz": 0.149}, "H6": {"Vzz_1e21_V_per_m2": 2.9, "asymmetry": 0.06, "isotope": "2H", "quadrupole_coupling_size_MHz": 0.2, "highest_NQR_line_MHz": 0.153}, "H7": {"Vzz_1e21_V_per_m2": 2.89, "asymmetry": 0.09, "isotope": "2H", "quadrupole_coupling_size_MHz": 0.2, "highest_NQR_line_MHz": 0.154}, "H8": {"Vzz_1e21_V_per_m2": 2.7, "asymmetry": 0.09, "isotope": "2H", "quadrupole_coupling_size_MHz": 0.186, "highest_NQR_line_MHz": 0.144}, "H9": {"Vzz_1e21_V_per_m2": 2.77, "asymmetry": 0.1, "isotope": "2H", "quadrupole_coupling_size_MHz": 0.191, "highest_NQR_line_MHz": 0.148}, "H10": {"Vzz_1e21_V_per_m2": 2.86, "asymmetry": 0.05, "isotope": "2H", "quadrupole_coupling_size_MHz": 0.198, "highest_NQR_line_MHz": 0.151}, "H11": {"Vzz_1e21_V_per_m2": 2.7, "asymmetry": 0.09, "isotope": "2H", "quadrupole_coupling_size_MHz": 0.187, "highest_NQR_line_MHz": 0.144}, "H12": {"Vzz_1e21_V_per_m2": 2.85, "asymmetry": 0.06, "isotope": "2H", "quadrupole_coupling_size_MHz": 0.197, "highest_NQR_line_MHz": 0.151}, "O1": {"Vzz_1e21_V_per_m2": 16.4, "asymmetry": 0.29, "isotope": "17O", "quadrupole_coupling_size_MHz": 10.2, "highest_NQR_line_MHz": 3.0}, "O2": {"Vzz_1e21_V_per_m2": 17.2, "asymmetry": 0.68, "isotope": "17O", "quadrupole_coupling_size_MHz": 10.7, "highest_NQR_line_MHz": 2.97}, "S": {"Vzz_1e21_V_per_m2": -19.4, "asymmetry": 0.26, "isotope": "33S", "quadrupole_coupling_size_MHz": 32.5, "highest_NQR_line_MHz": 16.4}, "I1": {"Vzz_1e21_V_per_m2": 128, "asymmetry": 0.11, "Vzz_axis": "towards a neighbouring C", "isotope": "127I", "quadrupole_coupling_size_MHz": 2128, "highest_NQR_line_MHz": 637}, "I2": {"Vzz_1e21_V_per_m2": 129, "asymmetry": 0.04, "Vzz_axis": "towards a neighbouring C", "isotope": "127I", "quadrupole_coupling_size_MHz": 2152, "highest_NQR_line_MHz": 645}, "F1": {"Vzz_1e21_V_per_m2": 28.6, "asymmetry": 0.15}, "F2": {"Vzz_1e21_V_per_m2": 28.6, "asymmetry": 0.16}, "F3": {"Vzz_1e21_V_per_m2": 28.3, "asymmetry": 0.15}, "F4": {"Vzz_1e21_V_per_m2": 28.3, "asymmetry": 0.15}}}, "structure": {"cell": {"a": 7.909, "b": 8.189, "c": 15.263, "alpha": 99.09, "beta": 98, "gamma": 91.74}, "sites": [["C", "2i", 0.0079, 0.4927, 0.0899], ["C", "2i", 0.0755, 0.6375, 0.972], ["C", "2i", 0.0821, 0.6282, 0.0625], ["C", "2i", 0.1315, 0.4171, 0.6307], ["C", "2i", 0.1691, 0.0582, 0.2694], ["C", "2i", 0.169, 0.3265, 0.5514], ["C", "2i", 0.1635, 0.5881, 0.6477], ["C", "2i", 0.2233, 0.9822, 0.3428], ["C", "2i", 0.237, 0.4034, 0.4881], ["C", "2i", 0.2343, 0.665, 0.5856], ["C", "2i", 0.2699, 0.5744, 0.505], ["C", "2i", 0.2834, 0.1567, 0.2361], ["C", "2i", 0.3644, 0.5778, 0.3639], ["C", "2i", 0.393, 0.0039, 0.3832], ["C", "2i", 0.402, 0.3691, 0.0152], ["C", "2i", 0.4343, 0.3727, 0.9285], ["C", "2i", 0.4522, 0.1811, 0.2766], ["C", "2i", 0.466, 0.494, 0.0852], ["C", "2i", 0.5051, 0.1048, 0.3503], ["H", "2i", 0.0372, 0.0409, 0.2382], ["H", "2i", 0.0773, 0.3556, 0.679], ["H", "2i", 0.1437, 0.1932, 0.5375], ["H", "2i", 0.1339, 0.9053, 0.3684], ["H", "2i", 0.1324, 0.6634, 0.7078], ["H", "2i", 0.2403, 0.2143, 0.1784], ["H", "2i", 0.2626, 0.3304, 0.4262], ["H", "2i", 0.2464, 0.5146, 0.3265], ["H", "2i", 0.4085, 0.6718, 0.3282], ["H", "2i", 0.4372, 0.9404, 0.4384], ["H", "2i", 0.4627, 0.4886, 0.3725], ["H", "2i", 0.4576, 0.7429, 0.7489], ["O", "2i", 0.1824, 0.9508, 0.6817], ["O", "2i", 0.335, 0.6637, 0.449], ["S", "2i", 0.2729, 0.8848, 0.6039], ["I", "2i", 0.1852, 0.8407, 0.9301], ["I", "2i", 0.3352, 0.1865, 0.8225], ["F", "2i", 0.0193, 0.4898, 0.1778], ["F", "2i", 0.162, 0.7482, 0.125], ["F", "2i", 0.3081, 0.2432, 0.033], ["F", "2i", 0.4287, 0.4832, 0.1671]], "relaxed_in": "r²SCAN+rVV10", "starting_structure": "a measured one from the Crystallography Open Database"}, "ground_state": {"method": "r²SCAN+rVV10", "program": "dft", "energy_above_hull_meV_per_atom": 326, "magnetic_order": "none"}, "notes_on_the_results": {"notes": ["By Löwdin's projections, I1's p orbital along the axis of Vzz holds 1.02 electrons, and the two across it 1.94 each on average; I2's p orbital along the axis of Vzz holds 0.97 electrons, and the two across it 1.92 each on average. These counts move charge from anions to cations, so they compare only between sites with like neighbours, and to about 0.03 electron. In our tests such counts followed large changes of a gradient, but not always those of about 10%.", "Where the asymmetry is near 1, Vzz's sign and axis say little.", "The remaining notes are on the crystal's structure and ground state.", "Its volume ends 7% smaller than in the measured structure from which it began. The calculation leaves out thermal and zero-point expansion."]}, "run_times": {"this_property": ["r²SCAN+rVV10 single point with electric field gradients (80 atoms, 50 k-points): 62 s on 16 vCPUs (Intel Xeon).", "r²SCAN+rVV10 single point (80 atoms, 50 k-points): 2.8 min on 16 vCPUs (Intel Xeon).", "Together these used 61 vCPU-minutes."]}}